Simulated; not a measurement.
{"formula": "PrO", "space_group": "Fm-3m", "property": "surface energy and work function", "of": {"face": "(1 0 0)", "termination": "PrO, with PrO at 2.54 Å beneath it as cut"}, "method": {"name": "r²SCAN on a slab", "program": "our DFT code", "known_error": "In our r²SCAN tests, work functions were 0.2 eV too low on average and up to 0.7 (37 faces of 16 crystals), and five elements' mean surface energies within 21% of measurement; compounds' are untested."}, "notes": ["The surface stress is rough: in our test on one face of a metal, it went from 0.8 to 1.9 N/m with the mesh and the thickness.", "The cut breaks 15.5 Pr–O (2.54 Å) bonds per nm², for the two new faces together.", "The slab is bare and stoichiometric. A learned potential (PET-OMat) chose its cut and starting positions, from which r²SCAN relaxed it. A reconstruction may have been missed, and no other thickness was tried.", "The remaining notes are on the crystal's structure and ground state.", "Pr is calculated as trivalent, with its 4f electrons held in the core, so their moment and levels are left out. Its PAW file is pslibrary's, regenerated with an added f projector that was set by agreement with VASP."], "caution": "Some of these results are doubtful; see the notes after them.", "structure": {"cell": {"a": 5.088}, "sites": [["Pr", "4a", 0, 0, 0], ["O", "4b", 0.5, 0.5, 0.5]], "relaxed_in": "r²SCAN", "starting_structure": "a calculated one from the Materials Project", "slab": {"atoms": 12, "thickness_A": 15.3, "surface_cell": {"a": 3.6, "b": 3.6, "gamma": 90.0}}}, "values": {"surface_energy_J_per_m2": 0.86, "work_function_eV": 2.77, "tensile_surface_stress_averaged_over_directions_N_per_m": 2.3, "outer_atoms_move_out_from_slab_middle_A": {"Pr": -0.03, "O": -0.03}}, "ground_state": {"method": "r²SCAN", "program": "our DFT code", "energy_above_hull_meV_per_atom": 56, "magnetic_order_without_4f_moments": "none"}, "notes_on_the_results": {"notes": ["Those differ slightly, which adds to the error of any difference between the runs, and can by itself fail a check."]}, "run_times": {"this_property": ["The learned potential PET-OMat, first guess at the structure, which DFT may not use (2 atoms): 7 s on 4 vCPUs (Intel Xeon).", "The learned potential PET-OMat, screening and relaxations of candidate slabs, 3 runs (at most 112 atoms): from 14 s (1 face) to 71 s (7 faces) on 16 vCPUs (AMD EPYC), summing to 1.7 min.", "Our DFT code, r²SCAN relaxation in a fixed cell, 5 runs (cell with vacuum): from 12 s (10 atoms, 121 k-points, 5 steps) to 2.0 min (36 atoms, 48 k-points, 7 steps) on 16 vCPUs (Intel Xeon), summing to 3.5 min.", "Our DFT code, r²SCAN single point (12 atoms, 256 k-points, cell with vacuum): 73 s on 4 vCPUs (Intel Xeon).", "Our DFT code, r²SCAN single point, 6 runs: from 21 s (2 atoms, 5,888 k-points) to 1.7 min (4 atoms, 3,312 k-points) on 4 vCPUs (Intel Xeon), summing to 5.4 min.", "Our DFT code, r²SCAN single point, 3 runs (cell with vacuum): from 22 s (18 atoms, 176 k-points) to 56 s (36 atoms, 88 k-points) on 16 vCPUs (Intel Xeon), summing to 1.9 min.", "Together these used 2.4 vCPU-hours.", "These runs were for 5 cuts of its faces together."]}}